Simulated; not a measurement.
{"formula": "Ga2SbAs", "space_group": "P-4m2", "property": "point defect", "of": {"defect": "As on Sb's site"}, "method": {"name": "HSE06 supercell at one k-point, with the atoms held where r²SCAN+rVV10 left them after a search in PBEsol, and corrected for its size", "program": "VASP 6.6.1, with our DFT code for the band gap and the permittivities, and pydefect 0.10.1 for the correction", "known_error": "This sort of defect wasn't checked systematically, but donors' levels deeper than 0.1 eV were 0.3 eV from measured ones on average, and anion vacancies' 0.5 eV."}, "notes": ["Charges from +2 to −2 were calculated, in a supercell of 48 atoms whose images lie 11.0 Å apart. There, at one mean-value k-point, away from Γ, VASP relaxed 13 defect structures with PBEsol, and then, with r²SCAN+rVV10, the best at each charge that the defect held. A relaxation stops, often at its first step in the second functional, once it is predicted to gain under 4 meV more in the first or 8 meV in the second, and that gain is counted. One that runs out of steps may have up to 50 meV left. The size correction (after Kumagai and Oba) uses a static permittivity of 15.9. Across a direct gap of only 0.32 eV that permittivity may be too large, and so the correction too small.", "An electron that might trap itself beside it wasn't sought. Only the nearest neighbours are listed, so longer bonds may be left out.", "The remaining notes are on the crystal's structure and ground state.", "The ground state's two gaps alone don't show whether spin–orbit coupling has inverted the bands.", "With spin–orbit coupling a gap in r²SCAN+rVV10 is usually too narrow, unless the bands are inverted, so it needn't be nearer the real one than the gap without."], "caution": "The crystal's structure or ground state is in some doubt; see the notes after the results.", "values": {"host_band_gap_eV": 0.66, "stable_charges": [0], "transition_levels": []}, "structure": {"cell": {"a": 4.157, "c": 5.88}, "sites": [["Ga", "2g", 0, 0.5, 0.2672], ["Sb", "1a", 0, 0, 0], ["As", "1c", 0.5, 0.5, 0.5]], "relaxed_in": "r²SCAN+rVV10", "starting_structure": "an ordered model of a disordered alloy, made by putting other elements into a structure from the Materials Project or the Crystallography Open Database and relaxing it with the learned potential PET-OMat"}, "ground_state": {"method": "r²SCAN+rVV10", "program": "our DFT code", "energy_above_hull_meV_per_atom": 35, "magnetic_order": "none"}, "notes_on_the_results": {"notes": ["VASP then ran HSE06 on one of the defect's structures and on the perfect cell, with the atoms held. Those are the states that were stable in r²SCAN or might become so, and the hybrid hasn't tested any other charge. The valence-band top is the perfect cell's highest level, moved by r²SCAN's step from its k-point to the true top, and the gap of 0.7 eV is HSE06's by our DFT code. These values leave out spin–orbit coupling, which narrows the ground state's gap by 0.18 eV.", "The defect is neutral at every Fermi level, with no level found in the gap. No positive state was found to be stable in the gap. No negative state was found to be stable in the gap.", "Counting from the valence-band top, the study from r²SCAN+rVV10's energies, in the same gap, has no level in the gap.", "At a charge of 0, it has 4 Ga at 2.48 Å, where Sb had 4 Ga at 2.61 Å.", "The remaining notes are on the crystal's structure and ground state.", "In r²SCAN+rVV10, a gap as narrow as this crystal's is often half the real one, or less."]}, "run_times": {"this_property": ["Our DFT code, r²SCAN single point, 2 runs (4 atoms): 5 s (96 k-points) and 7 s (392 k-points) on 4 vCPUs (AMD EPYC).", "Our DFT code, r²SCAN single point with band energies, 4 runs (4 atoms): from 7 s (216 k-points, bands at 13 k-points) to 9 s (216 k-points, bands at 138 k-points) on 4 vCPUs (AMD EPYC), summing to 30 s.", "Our DFT code, HSE06 single point with band energies (4 atoms, 245 k-points, bands at 3 k-points): 44 s on 16 vCPUs (AMD EPYC).", "Our DFT code, r²SCAN DFPT Γ-point phonons, permittivity and Born charges with their ground state (4 atoms, 392 k-points, 4,400-point k-mesh for the density and further k-points of its own for the field's response): 47 s on 16 vCPUs (AMD EPYC).", "pydefect, finite-size charge corrections, 12 runs: 2 to 3 s each on 4 vCPUs (AMD EPYC), summing to 35 s.", "Its runs, timed or not, include those on the perfect crystal, and the semilocal search for the defect's structures."]}}